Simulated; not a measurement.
{"formula": "MgVP2O7", "space_group": "C2", "property": "relaxed structure and formation energy", "method": {"name": "r²SCAN+U (U = 1 eV on V)", "program": "dft", "known_error": "On oxides and halides with a U in our tests, it missed measured formation enthalpies by 0.03 eV per atom and volumes by 1% on average. Its competing phases and elements may have used any of our builds. Put on one zero, their energies agreed within 0.13 meV per atom in nine of ten, but about one magnetic run in fifty ended in another state."}, "notes": ["A learned potential took the relaxation's first steps, and DFT finished it. No distortion of lower symmetry was looked for, except any that an order of spins or orbitals brings, so the crystal may be unstable against one.", "The hull is built from a list of measured and predicted phases of these elements, in the same method. Most of those were relaxed by a learned potential and then loosely by DFT, which in a few left the potential's cell as it was.", "The energies of the metals with a U, and of O₂, F₂ and Cl₂, each have a shift that is fitted to measured formation enthalpies.", "A label such as O1 counts that element's sites, in the structure's order.", "The formation energy is relative to hcp Mg, V's fitted energy, black P (measured enthalpies usually start from red P or else from white P, which lies higher) and O₂'s fitted energy.", "Its gap is called direct or indirect in the zone of the magnetic cell, which is twice as large as the crystal's primitive cell and folds its bands.", "In our tests on oxides, the gap in r²SCAN with a U missed measured ones by 0.5 eV on average, and was about as often too wide as too narrow.", "r²SCAN+U can choose the wrong magnetic order, or give one to a crystal that really has none."], "values": {"formation_energy_eV_per_atom": -2.657, "energy_above_hull_meV_per_atom": 19, "band_gap_eV": 3.26, "gap_is_direct": false, "least_direct_gap_eV": 3.28, "density_g_per_cm3": 3.44, "volume_Å3_per_atom": 10.94, "magnetic_order": "antiferromagnetic", "kind_of_order_is_decided_in_this_method": true, "net_moment_μB_per_formula_unit": 0.0, "dimensions_of_bonding": 3, "is_polar": true, "nearest_neighbours_Å": {"P–O": 1.52, "Mg–O": 2.08, "V–O": 2.1}, "neighbours": {"Mg": "6 O (2 at 2.08, 2 at 2.09 and 2 at 2.18 Å)", "V": "6 O (2 at 2.10, 2 at 2.15 and 2 at 2.26 Å)", "P": "4 O (2 at 1.52, 1 at 1.53 and 1 at 1.57 Å)", "O1": "2 P at 1.57 Å (175° apart)", "O2, O3 and O4": "1 P at 1.52 to 1.53 Å, 1 Mg at 2.08 to 2.18 Å and 1 V at 2.10 to 2.26 Å"}, "shortest_distances_of_other_pairs_Å": {"Mg–V": 3.15}, "lowest_mixture_of_other_formulas": [{"formula": "Mg3V4(PO4)6", "space_group": "P-1", "share_of_atoms": 0.673, "formation_energy_eV_per_atom": -2.71, "structure_is_from": "the Materials Project"}, {"formula": "Mg2P2O7", "space_group": "P2_1/c", "share_of_atoms": 0.2, "formation_energy_eV_per_atom": -2.866, "structure_is_from": "the Materials Project"}, {"formula": "VPO4", "space_group": "Cmcm", "share_of_atoms": 0.109, "formation_energy_eV_per_atom": -2.574, "structure_is_from": "the Materials Project"}, {"formula": "P", "share_of_atoms": 0.018}], "energy_above_that_mixture_meV_per_atom": 19}, "structure": {"cell": {"a": 6.501, "b": 8.413, "c": 4.5, "beta": 102.06}, "sites": [["Mg", "2a", 0, 0, 0], ["V", "2a", 0, 0.3747, 0], ["P", "4c", 0.2202, 0.6866, 0.4085], ["O", "2b", 0, 0.6782, 0.5], ["O", "4c", 0.1249, 0.1854, 0.2869], ["O", "4c", 0.223, 0.8391, 0.2255], ["O", "4c", 0.2371, 0.5378, 0.2231]], "relaxed_in": "r²SCAN+U (U = 1 eV on V)", "before_relaxation": {"source": "a calculated one from the Open Quantum Materials Database", "space_group": "C2", "cell": {"a": 6.49, "b": 8.363, "c": 4.484, "beta": 102.22}, "sites": [["Mg", "2a", 0, 0, 0], ["V", "2a", 0, 0.3773, 0], ["P", "4c", 0.2209, 0.6872, 0.4079], ["O", "2b", 0, 0.6783, 0.5], ["O", "4c", 0.1242, 0.1846, 0.285], ["O", "4c", 0.223, 0.842, 0.2263], ["O", "4c", 0.2399, 0.5376, 0.2206]]}}, "notes_on_the_results": {"notes": ["Through its 6 O, Mg shares edges with 3 V, and corners with 6 P. Through its 6 O, V shares edges with 3 Mg, and corners with 6 P. Through its 4 O, P shares corners with 3 Mg, 3 V and 1 P (P–O–P 175°).", "Another structure of this formula, one from the Materials Project in space group P2_1/c, lies 10 meV per atom below the crystal. That structure has a formation energy of −2.667 eV per atom and 11.2 Å³ per atom, and is listed with 44 atoms in its primitive cell. On its own mesh of k-points, that structure's gap is 3.2 eV in r²SCAN+U (a full calculation may find another magnetic order, and a gap that differs by about 1 eV).", "Occupations of the d shells' natural orbitals, out of 1 for each spin, with U = 1 eV on V: V, majority 0.99 × 3, 0.13, 0.11 and minority 0.11, 0.09, 0.03 × 3."]}, "run_times": {"relaxation_and_ground_state": ["The learned potential PET-OMat, first guess at the structure, which DFT may not use (11 atoms): 10 s on 4 vCPUs (AMD EPYC).", "r²SCAN+U single point, 8 runs: from 10 s (11 atoms, 80 k-points, light settings) to 18 s (22 atoms, 40 k-points, spin-polarised, light settings) on 4 vCPUs (AMD EPYC), summing to 1.9 min.", "r²SCAN+U single point, 5 runs (spin-polarised): from 8 s (22 atoms, 40 k-points, light settings) to 27 s (22 atoms, 180 k-points) on 16 vCPUs (AMD EPYC), summing to 77 s.", "r²SCAN+U relaxation (11 atoms, 80 k-points, spin-polarised, 6 steps): 12 s on 16 vCPUs (AMD EPYC).", "r²SCAN+U single point with band energies, 2 runs (22 atoms, 180 k-points, spin-polarised): 23 s (bands at 15 k-points) and 43 s (bands at 107 k-points) on 16 vCPUs (AMD EPYC).", "Together these used 49 vCPU-minutes."]}}